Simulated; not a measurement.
{"title": "A matched pair for the selective deposition of Ru: RuCp₂, with BuPO₃H₂ as the inhibitor, on Ru(0001) and on SiO₂", "precursor": "RuCp₂ [bis(cyclopentadienyl)ruthenium]", "inhibitor": "BuPO₃H₂ [butylphosphonic acid]", "co-reactant": "H₂ [hydrogen]", "series": ["Selective deposition: each precursor, after BuPO₃H₂ [butylphosphonic acid], on two surfaces. The first is bare Ru(0001), and the second is amorphous SiO₂ with 4.1 OH per nm²", "Selective deposition: RuCp₂ [bis(cyclopentadienyl)ruthenium], after each inhibitor, on two surfaces. The first is bare Ru(0001), and the second is amorphous SiO₂ with 4.1 OH per nm²"], "method": "Plane-wave PAW DFT, on periodic slabs. Learned potentials quenched any glass and proposed the poses and paths, and r²SCAN+rVV10 refined the lowest, so it gives the structures, bond lengths and charges. The other functionals' energies are single points on those structures, with hybrids only where the slab has a gap. A lower pose or path may exist, and only a few sorts of first reaction were searched. On a layer those were up to three sorts at what is left of the surface, and one attack on the inhibitor.", "known_errors": "Such calculations failed our test of whether they predict a measured selectivity. A kinetic rule, which we fixed beforehand, turned their energies into a call of growth on one surface, on the other, or with no selectivity. It was right for 22 of 50 published cases (44%), where always saying “no selectivity” is right for 25. Of the 25 selective cases it got 6 and had 3 backwards, and it called 9 of the other 25 selective. Where all the functionals agreed it was right for 19 of 38. On 24 further cases it got 11, as does that same guess. This tests the slabs, the energies and that rule together, and says nothing of any one energy's accuracy. The simpler comparisons of rates that are given here weren't tested themselves, and neither they nor the methods' agreement should be read as a forecast of whether or where a film grows. Each surface is one small, ideal patch, which is taken to stay as it is. A rate is that of the most reactive site that was found, however scarce, so a face with few such sites can seem as reactive as one with many. Steps, grain boundaries, dirt, later reactions, the precursor's decomposition in the gas and the growth of nuclei are left out, so a ratio of first steps' rates isn't a film's selectivity. This method's transition states missed our check against measurements: r²SCAN+rVV10 put 18 of 19, mostly of small molecules on silicon and metals, lower against the gas than experiments do, and was off by 0.38 eV on average (76% of their mean size, or 3.7 decades in a rate at 250 °C), and rev-vdW-DF2 by 0.30 eV (59%). A second check judged r²SCAN+rVV10's mean errors by pass marks that we fixed beforehand. Its measurements are mostly of small molecules, and its desorptions mostly of weakly bound ones, near 200 K. The 55 free-energy barriers to desorption from metals were 22% off, mostly too high, which passes, but is no better than guessing one value for all (rev-vdW-DF2 was 30% off, mostly too low, and misses). Without Au and Ag r²SCAN+rVV10's error is 32%, which would miss. The 31 on bare oxides and graphite were 18% off, which passes (rev-vdW-DF2 was 29% off, and misses). The 20 prefactors of desorption were 1.5 decades off, mostly too high, which only just passes, but is no better than guessing one value for all. The 16 free-energy barriers to a first reaction on metals were 26% off, mostly too low, which misses (rev-vdW-DF2 was 26% off, mostly too low, and misses). The 14 free-energy barriers to a layer's decomposition on metals were 51% off, mostly too high, which misses, and is no better than guessing one value for all (rev-vdW-DF2 was 50% off, and misses). The worst was four times too high, in a perfect layer that left its fragments no free site, and 3 more layers gave no value. The 10 chances that a precursor reacts at a collision were 4.2 decades off, too high in 8, which misses, and is no better than guessing one value for all (rev-vdW-DF2 was 4.0 decades off, too high in 8, and misses). About half of those references are our estimates from the dose that saturates a face, whereas the calculation is for its best site. The 12 chances that H₂ or CH₄ reacts at a collision with a metal were 1.6 decades off, too high in 12, which passes (rev-vdW-DF2 was 1.0 decades off, too high in 10, and passes). The 43 full layers' densities were 27% off, which misses. On metals the outcome was right for 42 of 43 molecules that react on heating, and 18 of 27 that leave whole, which misses. Another 5 of its slowest cases hadn't ended. No rate was checked for a precursor of Mo, Ru or Hf, on a native oxide, or for any precursor on a layer. The SiO₂ slab isn't in its lowest form. The values here count from the slab as it was prepared, unless they say otherwise.", "definitions": "Energies are electronic ones, in eV, with no zero-point term. A binding energy, a top and a reaction energy count from the surface and the molecule apart, and are negative where they lie lower. A reaction's top is its highest saddle, or what stands in for one, and its products may lie higher still. Its barrier is that top above the whole molecule's bound state, as it's given. No barrier was searched between that state and the gas or a path's start, so the desorption barrier is taken as the binding's size. A reaction's values are those of the site where its path was followed, and its product may lie lower at another. A table of the fastest reaction's rates takes each method's own fastest at each temperature. But on a layer each reaction's way in from the gas was followed too, and gives the top where it's the harder step. A layer's loss counts from the intact layer, with any co-reactant apart. It's that of one of the better-held molecules, so a weaker one may go sooner, and the last ones later. A method that has no value for it is given r²SCAN+rVV10's in the fates. Those and the uptakes are a freshly dosed layer's, before any co-reactant. A star marks what is bound to the surface, and ·H a molecule or ligand that has taken up a hydrogen.", "rates": {"about": "Rates are by transition-state theory, from each named method's energies on r²SCAN+rVV10's structures, with a value for each temperature. The spread is the range of the methods' logarithms. rev-vdW-DF2 and optB88-vdW are close kin, so their agreement shows little. Gases are ideal, with their translation, rigid rotation, symmetry number and spin. Calculated vibrations are r²SCAN+rVV10's harmonic ones, of the whole molecule and of the surface's light atoms that it engages. A small imaginary one counts as real, and any under 50 cm⁻¹ is raised to that. Estimated vibrations come from a rule of ours, which turns a gas's rigid motions into soft vibrations and is fitted to calculated ones, so their prefactors are only typical ones. On 919 calculated states, most of them outside that fit, it misses the free energy's thermal part by 12% on average (about 13-fold in a rate at 280 °C), and by far more with bulky ligands, so it's shifted to match a like calculated state where there is one. For a bulky precursor that is bonded or reacting on an insulator's layer, that shift instead comes from fits of ours to how tightly its structure is held, made on about 4,000 calculated states. With each face left out in turn, they miss those states' thermal part by 5% on average (about threefold in a rate at 250 °C). They're less sure in the most crowded states, and at a top that is no saddle. On a conductor's layer the same fits are used, and are less sure, since they were made on insulators. They're corrected there by half of their mean miss on the clean face, for that precursor or else for others. Every site is taken to cover 0.2 nm², to match the calculated one, to ignore its neighbours and to trap each molecule that strikes it while it's empty. Desorption follows from that by detailed balance. “At once” marks a constant over kT/h, about 10¹³ s⁻¹, where this theory fails and no spread is given. A reaction's rate is how fast an unreacted site is converted for good, if that were its only reaction. A product can fall back until its by-product leaves, or until a further step uses it up, which is assumed to take a second. Only the time that a site spends unreacted is counted, so a rate can exceed that step's. A layer's group that leaves as a molecule counts as lost only once it's in the gas. An H atom that splits off an arriving molecule on a metal is assumed not to return. The rate includes the wait for a molecule, so it can't exceed the collisions, and methods that all reach that limit may still differ on the barrier. Tunnelling, other conformers and a weakly bound molecule's free gliding are left out, so the spread isn't the whole error. These are single steps on an ideal face, and not rates of growth.", "celsius": [150, 250, 350], "pressures_Pa": {"precursor": 10, "inhibitor": 100, "co-reactant": 100}}, "surfaces": {"Ru(0001)": {"is": "bare Ru(0001)", "work_function_eV": {"r²SCAN+rVV10": 5.15}}, "SiO₂": {"is": "amorphous SiO₂ with 4.1 OH per nm²", "note": "This is one patch of 1.5 nm² of one glass, whose sites differ from each other and from other patches'. It has strained small rings, and hollows about 5 Å deep.", "slab's_band_edges_from_the_vacuum_eV": {"r²SCAN+rVV10": {"highest_filled": -8.15, "lowest_empty": -1.93}, "HSE06-D3(BJ)": {"highest_filled": -9.09, "lowest_empty": -1.75}}}}, "precursor_on_the_clean_surfaces": {"Ru(0001)": {"cell": "1.01 nm², 64 atoms before the gas, 3×3 k-points and 510 eV", "doubts": ["Some of these results are doubtful; see the notes after them."], "whole_molecule": {"shortest_distances_Å": {"its Ru to the face's Ru": 2.47, "its C to the face's Ru": 2.13}, "its_most_stretched_bond": "Ru–C, by 111%", "bader_charge_of_the_bound_molecule_e": -0.47, "binding_energy_eV": {"r²SCAN+rVV10": -2.71, "rev-vdW-DF2": -2.33, "optB88-vdW": -2.21, "spread": "0.50 eV (18%)"}, "vibrations": "calculated"}, "fastest_reaction_by_r²SCAN+rVV10_at_250_C": {"equation": "RuCp₂ → C₁₀H₉Ru* + H*, by C–H scission", "doubts": ["Some of these results are doubtful; see the notes after them."], "sort": "scission of one of its C–H bonds", "lengths_at_its_top_Å": {"C–H, parting": 1.55}, "bader_charge_of_the_gas's_atoms_at_its_end_e": -0.76, "vibrations": "calculated", "log10_prefactor_per_second_at_250_C": 12.5, "notes_on_the_results": {"doubts": ["By r²SCAN+rVV10 at 250 °C its H could return within a second, so its rate holds only if that H is carried off."]}}, "notes_on_the_results": {"doubts": ["The bound molecule comes within 2.9 Å of its periodic image, so its energy includes that contact.", "The bound molecule has a bond far longer than in the gas (Ru–C, by 111%), so it's only loosely called whole. Its binding, and the barriers that count from it, are those of a molecule that has already opened or partly come apart."]}}}, "inhibitor_on_the_clean_surfaces": {"Ru(0001)": {"cell": "1.01 nm², 64 atoms before the gas, 3×3 k-points and 540 eV", "whole_molecule": {"shortest_distances_Å": {"its O to the face's Ru": 2.14}, "bader_charge_of_the_bound_molecule_e": -0.06, "binding_energy_eV": {"r²SCAN+rVV10": -1.78, "rev-vdW-DF2": -1.46, "optB88-vdW": -1.57, "spread": "0.32 eV (18%)"}, "vibrations": "calculated", "desorption": {"log10_prefactor_per_second_at_250_C": 18.9, "log10_rate_constant_per_second": {"r²SCAN+rVV10": [-2.1, 2.0, 4.7], "rev-vdW-DF2": [1.8, 5.1, 7.3], "optB88-vdW": [0.4, 4.0, 6.4], "spread": [3.9, 3.1, 2.6]}}}, "fastest_reaction_by_r²SCAN+rVV10_at_250_C": {"equation": "BuPO₃H₂ → O₂P(OH)Bu* + H*, by O–H scission", "sort": "scission of its O–H bond", "lengths_at_its_top_Å": {"O–H, parting": 1.25}, "bader_charge_of_the_gas's_atoms_at_its_end_e": -0.94, "reaction_energy_eV": {"r²SCAN+rVV10": -2.9, "rev-vdW-DF2": -2.42, "optB88-vdW": -2.52, "spread": "0.48 eV (17%)"}, "vibrations": "calculated", "log10_prefactor_per_second_at_250_C": 12.6}, "other_reactions": [{"equation": "BuPO₃H₂ → C₄H₁₀O₃P* + H*, by C–H scission", "doubts": ["Some of these results are doubtful; see the notes after them."], "r²SCAN+rVV10": {"reaction_energy_eV": -2.25}, "notes_on_the_results": {"doubts": ["On its path the molecule comes near its periodic image, so the values include that contact.", "Its reaction energy is that of a lower form of the product, to which no way was calculated."]}}]}, "SiO₂": {"cell": "1.45 nm², 101 atoms before the gas, 1×1 k-points and 540 eV", "whole_molecule": {"shortest_distances_Å": {"its O to the face's H": 1.61, "its H to the face's O": 1.77}, "bader_charge_of_the_bound_molecule_e": 0.02, "binding_energy_eV": {"r²SCAN+rVV10": -1.62, "rev-vdW-DF2": -1.52, "optB88-vdW": -1.73, "HSE06-D3(BJ)": -1.7, "ωB97M-V": -1.57, "spread": "0.21 eV (13%)"}, "vibrations": "calculated", "desorption": {"log10_prefactor_per_second_at_250_C": 20.7, "log10_rate_constant_per_second": {"r²SCAN+rVV10": [2.3, 5.8, 8.2], "rev-vdW-DF2": [3.5, 6.8, 9.0], "optB88-vdW": [1.0, 4.8, 7.3], "HSE06-D3(BJ)": [1.3, 5.0, 7.5], "ωB97M-V": [2.9, 6.3, 8.6], "spread": [2.5, 2.0, 1.7]}}}, "fastest_reaction_by_r²SCAN+rVV10_at_250_C": {"equation": "OH* + BuPO₃H₂ → O₂P(OH)Bu* + H₂O", "sort": "condensation of its O–H with the face's O–H group", "lengths_at_its_top_Å": {"O–H, parting": 1.57, "Si–O, parting": 2.0, "H–O, forming": 1.0, "Si–O, forming": 1.71}, "reaction_energy_with_the_by_product_in_the_gas_eV": {"r²SCAN+rVV10": -0.85, "rev-vdW-DF2": -0.8, "optB88-vdW": -0.96, "HSE06-D3(BJ)": -0.97, "ωB97M-V": -0.88, "spread": "0.17 eV (20%)"}, "the_same_with_the_product_settled_to_a_lower_form_which_the_rates_do_not_use_eV": {"r²SCAN+rVV10": -1.06, "rev-vdW-DF2": -1.01, "optB88-vdW": -1.19, "HSE06-D3(BJ)": -1.18, "ωB97M-V": -1.04, "spread": "0.18 eV (17%)"}, "desorption_barrier_of_the_by_product_eV": {"r²SCAN+rVV10": 0.46, "rev-vdW-DF2": 0.36, "optB88-vdW": 0.41, "HSE06-D3(BJ)": 0.38, "ωB97M-V": 0.41, "spread": "0.10 eV (22%)"}, "vibrations": "calculated", "log10_prefactor_per_second_at_250_C": 12.1}, "other_reactions": [{"equation": "BuPO₃H₂ → O₂P(OH)Bu* + H*, by O–H scission, opening one of the face's Si–O bonds", "doubts": ["Some of these results are doubtful; see the notes after them."], "r²SCAN+rVV10": {"reaction_energy_eV": -1.45}, "notes_on_the_results": {"doubts": ["At 250 °C its product mostly falls back.", "Its top has no imaginary vibration among the atoms that were moved, so it's very flat, or needs more of the face to move.", "Its reaction energy is that of a lower form of the product, to which no way was calculated."]}}]}}, "inhibitor_layers": {"Ru(0001)": {"form": "a layer of PC₄H₁₀O₃ from BuPO₃H₂, held by O–Ru bonds (BuPO₃H₂ → PC₄H₁₀O₃* + ½ H₂)", "molecules_in_the_cell": 9, "molecules_per_nm2": 5.7, "height_Å": 8.9, "bonds_to_the_face": {"O–Ru": {"for_each_molecule": 2.3, "mean_Å": 2.16}}, "share_of_the_face_hidden_from_above": 1.0, "widest_opening_from_above_Å": 0.0, "widest_opening_with_one_missing_Å": 2.2, "energy_of_adding_the_first_eV": {"r²SCAN+rVV10": -2.27, "rev-vdW-DF2": -1.89, "optB88-vdW": -2.03, "spread": "0.38 eV (17%)"}, "loss_by_heat": {"equation": "2 PC₄H₁₀O₃* → P₂C₈H₁₈O₅* + H₂O*", "doubts": ["An acid's layer on a metal may also decompose by C–H scission, which wasn't searched, and so may go far sooner than this.", "Some of these results are doubtful; see the notes after them."], "vibrations": "calculated and estimated", "notes_on_the_results": {"doubts": ["By r²SCAN+rVV10 at 250 °C its product mostly falls back, so its rate of crossing is an upper limit on its decomposing by this path.", "Bonds other than its own changed too, and the energies include that.", "In 2 PC₄H₁₀O₃* → P₂C₈H₁₈O₅* + H₂O* nothing was followed to the gas. Its products lie where the path ended, which may be far above their lowest places. So the molecule may decompose nearly as fast as it crosses that top."]}}}, "SiO₂": {"form": "a layer of PC₄H₁₀O₃ from BuPO₃H₂, held by O–Si bonds, in place of some of the face's OH (BuPO₃H₂ + OH* → PC₄H₁₀O₃* + H₂O)", "molecules_in_the_cell": 5, "molecules_per_nm2": 3.4, "height_Å": 6.0, "bonds_to_the_face": {"O–Si": {"for_each_molecule": 1.0, "mean_Å": 1.62}}, "hydrogen_bonds": {"the face's O–H to its O": {"for_each_molecule": 0.2, "mean_Å": 1.59}, "its O–H to the face's O": {"for_each_molecule": 0.2, "mean_Å": 1.89}}, "share_of_the_face_hidden_from_above": 0.88, "widest_opening_from_above_Å": 2.2, "widest_opening_with_one_missing_Å": 2.9, "face's_protons_left_in_the_cell": {"O–H": 1}, "energy_of_adding_the_first_eV": {"r²SCAN+rVV10": -1.03, "rev-vdW-DF2": -1.0, "optB88-vdW": -1.17, "HSE06-D3(BJ)": -1.16, "ωB97M-V": -1.01, "spread": "0.17 eV (17%)"}, "loss_by_heat": {"equation": "C₄H₁₀O₃P* + H* → BuPO₃H₂", "doubts": ["Some of these results are doubtful; see the notes after them."], "note": "In r²SCAN+rVV10 its top is crossed far faster than this, and the rate is set by the escape of what leaves.", "reaction_energy_with_the_by_product_in_the_gas_eV": {"r²SCAN+rVV10": 3.76, "rev-vdW-DF2": 3.46, "optB88-vdW": 3.73, "HSE06-D3(BJ)": 3.72, "ωB97M-V": 3.72, "spread": "0.30 eV (8%)"}, "vibrations": "calculated", "notes_on_the_results": {"doubts": ["The layer is crowded, in that its weakest molecule gains 0.4 eV less than a lone one in r²SCAN+rVV10. Any one molecule's loss can relieve that, so a fast loss may only thin the layer.", "At the end of the path of C₄H₁₀O₃P* + H* → BuPO₃H₂, what should leave has given a proton away, and is still bonded to the face's Si. So that state isn't the equation's products, and no energy is given for those on the surface."]}}, "loss_by_H₂": {"equation": "C₄H₁₀O₃P* + H₂ → BuPO₃H₂ + H*", "doubts": ["Some of these results are doubtful; see the notes after them."], "vibrations": "calculated", "notes_on_the_results": {"doubts": ["The layer is crowded, in that its weakest molecule gains 0.4 eV less than a lone one in r²SCAN+rVV10. Any one molecule's loss can relieve that, so a fast loss may only thin the layer."]}}}}, "precursor_on_a_full_layer": {"Ru(0001)": {"whole_molecule": {"shortest_distances_Å": {"its H to an inhibitor's H": 2.16}, "height_of_its_Ru_above_the_undisturbed_layer's_highest_heavy_atom_Å": 2.2, "bader_charge_of_the_bound_molecule_e": 0.01, "binding_energy_eV": {"r²SCAN+rVV10": -0.56, "rev-vdW-DF2": -0.49, "optB88-vdW": -0.72, "spread": "0.23 eV (41%)"}, "vibrations": "estimated", "desorption": {"log10_prefactor_per_second_at_250_C": 16.3, "log10_rate_constant_per_second": {"r²SCAN+rVV10": [9.6, 10.9, 11.8], "rev-vdW-DF2": [10.4, 11.6, 12.3], "optB88-vdW": [7.8, 9.4, 10.5], "spread": [2.6, 2.2, 1.8]}}}, "notes_on_the_results": {"doubts": ["The search met a form of the layer that lies 0.36 eV below the one that it was given, and its energies count from that."]}}, "SiO₂": {"cell": "1.45 nm², with 181 atoms in the slab and its layer, 1×1 k-points and a cutoff of 540 eV", "whole_molecule": {"shortest_distances_Å": {"its H to an inhibitor's O": 2.37}, "height_of_its_Ru_above_the_undisturbed_layer's_highest_heavy_atom_Å": -0.5, "bader_charge_of_the_bound_molecule_e": 0.02, "binding_energy_eV": {"r²SCAN+rVV10": -0.81, "rev-vdW-DF2": -0.73, "optB88-vdW": -1.03, "HSE06-D3(BJ)": -0.8, "ωB97M-V": -0.92, "spread": "0.30 eV (37%)"}, "vibrations": "estimated", "desorption": {"log10_prefactor_per_second_at_250_C": 16.3, "log10_rate_constant_per_second": {"r²SCAN+rVV10": [8.0, 9.6, 10.7], "rev-vdW-DF2": [8.9, 10.3, 11.3], "optB88-vdW": [5.4, 7.5, 8.9], "HSE06-D3(BJ)": [8.1, 9.7, 10.7], "ωB97M-V": [6.7, 8.6, 9.8], "spread": [3.5, 2.8, 2.4]}}}, "fastest_reaction_by_r²SCAN+rVV10_at_250_C": {"equation": "[C₄H₉O₃P]H* + RuCp₂ → [C₄H₉O₃P]Ru(C₅H₅)* + CpH, where the inhibitor's group is in square brackets", "sort": "an attack at the inhibitor's own O–H", "lengths_at_its_top_Å": {"O–H, parting": 1.12, "H–C, forming": 1.54, "Ru–O, forming": 2.27}, "reaction_energy_with_the_by_product_in_the_gas_eV": {"r²SCAN+rVV10": 1.66, "rev-vdW-DF2": 1.73, "optB88-vdW": 1.42, "HSE06-D3(BJ)": 1.78, "ωB97M-V": 1.54, "spread": "0.36 eV (22%)"}, "desorption_barrier_of_the_by_product_eV": {"r²SCAN+rVV10": 1.07, "rev-vdW-DF2": 0.94, "optB88-vdW": 1.12, "HSE06-D3(BJ)": 0.88, "ωB97M-V": 1.02, "spread": "0.24 eV (22%)"}, "vibrations": "estimated", "log10_prefactor_per_second_at_250_C": 11.5}}}, "precursor_on_a_layer_with_one_molecule_missing": {"Ru(0001)": {"whole_molecule": {"shortest_distances_Å": {"its C to an inhibitor's H": 2.62}, "height_of_its_Ru_above_the_undisturbed_layer's_highest_heavy_atom_Å": 2.0, "bader_charge_of_the_bound_molecule_e": 0.02, "binding_energy_eV": {"r²SCAN+rVV10": -0.53, "rev-vdW-DF2": -0.44, "optB88-vdW": -0.65, "spread": "0.21 eV (40%)"}, "vibrations": "estimated", "desorption": {"log10_prefactor_per_second_at_250_C": 16.3, "log10_rate_constant_per_second": {"r²SCAN+rVV10": [11.3, 12.3, 12.9], "rev-vdW-DF2": [12.4, "at once", "at once"], "optB88-vdW": [9.8, 11.1, 11.9], "spread": [2.6, null, null]}}}, "fastest_reaction_by_r²SCAN+rVV10_at_250_C": {"equation": "RuCp₂ → C₁₀H₉Ru* + H*, by C–H scission", "doubts": ["Some of these results are doubtful; see the notes after them."], "sort": "scission of one of its C–H bonds", "lengths_at_its_top_Å": {"C–H, parting": 1.64}, "reaction_energy_eV": {"r²SCAN+rVV10": 1.19, "rev-vdW-DF2": 1.39, "optB88-vdW": 1.09, "spread": "0.30 eV (25%)"}, "vibrations": "estimated", "log10_prefactor_per_second_at_250_C": 10.2, "notes_on_the_results": {"doubts": ["By r²SCAN+rVV10 at 250 °C its H could return within a second, so its rate holds only if that H is carried off.", "Its saddle wasn't followed down to the reactants and the products.", "The search met a form of the layer that lies 0.59 eV below the one that it was given, and its energies count from that.", "Other bonds changed too, or an inhibitor was pushed up, and the energies include that."]}}, "notes_on_the_results": {"doubts": ["The search met a form of the layer that lies 0.59 eV below the one that it was given, and its energies count from that."]}}, "SiO₂": {"cell": "1.45 nm², with 165 atoms in the slab and its layer, 1×1 k-points and a cutoff of 540 eV", "whole_molecule": {"shortest_distances_Å": {"its H to an inhibitor's O": 2.22}, "height_of_its_Ru_above_the_undisturbed_layer's_highest_heavy_atom_Å": -2.0, "bader_charge_of_the_bound_molecule_e": 0.02, "binding_energy_eV": {"r²SCAN+rVV10": -0.91, "rev-vdW-DF2": -0.86, "optB88-vdW": -1.27, "HSE06-D3(BJ)": -0.98, "ωB97M-V": -1.05, "spread": "0.41 eV (45%)"}, "vibrations": "estimated", "desorption": {"log10_prefactor_per_second_at_250_C": 16.3, "log10_rate_constant_per_second": {"r²SCAN+rVV10": [6.8, 8.7, 9.9], "rev-vdW-DF2": [7.3, 9.1, 10.2], "optB88-vdW": [2.5, 5.2, 7.0], "HSE06-D3(BJ)": [6.0, 8.0, 9.3], "ωB97M-V": [5.1, 7.2, 8.7], "spread": [4.8, 3.9, 3.2]}}}, "fastest_reaction_by_r²SCAN+rVV10_at_250_C": {"equation": "[C₄H₉O₃P]H* + RuCp₂ → [C₄H₉O₃P]Ru(C₅H₅)* + CpH, where the inhibitor's group is in square brackets", "sort": "an attack at the inhibitor's own O–H", "lengths_at_its_top_Å": {"O–H, parting": 1.19, "H–C, forming": 1.42, "Ru–O, forming": 2.2}, "reaction_energy_with_the_by_product_in_the_gas_eV": {"r²SCAN+rVV10": 1.72, "rev-vdW-DF2": 1.73, "optB88-vdW": 1.37, "HSE06-D3(BJ)": 1.77, "ωB97M-V": 1.66, "spread": "0.40 eV (23%)"}, "desorption_barrier_of_the_by_product_eV": {"r²SCAN+rVV10": 1.66, "rev-vdW-DF2": 1.59, "optB88-vdW": 1.79, "HSE06-D3(BJ)": 1.47, "ωB97M-V": 1.5, "spread": "0.32 eV (19%)"}, "vibrations": "estimated", "log10_prefactor_per_second_at_250_C": 12.1}, "other_reactions": [{"equation": "O–H* + RuCp₂ → O–Ru(C₅H₅)* + CpH", "doubts": ["Some of these results are doubtful; see the notes after them."], "r²SCAN+rVV10": {"reaction_energy_with_the_by_product_in_the_gas_eV": 2.03}, "notes_on_the_results": {"doubts": ["Its saddle wasn't followed down to the reactants and the products.", "Other bonds changed too, or an inhibitor was pushed up, and the energies include that."]}}]}}, "comparison": {"about": "These are calculated steps on ideal slabs, and no forecast of whether or where a film grows, even where the methods agree. A rule that we built on such steps called 22 of 50 published cases of selective deposition rightly (44%), where always saying “no selectivity” gets 25. What follows comes from the same states as the rates above. The precursor's uptake is how often an empty site gains it for at least a second. Where the bound molecule stays that long, every collision is assumed to count, less any that a calculated saddle before that state turns back. Otherwise it's the collisions times the chance of its likeliest reaction that leaves its central atom there. It has a range where a product can fall back or carry that atom off, or where the whole molecule, if it ignored its neighbours, would fill most sites but leaves within a second, as the further step that uses that state up takes a second or no time. Where r²SCAN+rVV10 has a by-product leave within that second, its calculated exit is the further step, and gives no range. By our own criterion the inhibitor stays where a lone molecule takes the layer's form within 100 s at 100 Pa, and then can't return to the gas within a second. A form that loses an H to a metal, or an acidic one to a bare metallic nitride's N or a metal's adsorbed O (whose hop to the metal is assumed), stays instead unless it's over 0.2 eV uphill in free energy, with that H adsorbed or gone as H₂ at 0.1 Pa, and always where we lack the H's energy. The layer is then taken to be complete, unless heat removes one of its molecules, or takes one over the top of a scission on a metal (other than a β hydrogen's), within a second, which may only thin it, and the precursor then has no rate. Nor has it where a form that wouldn't last crosses such a top, or loses one of two fragments other than H, sooner than it returns to the gas. Otherwise, where no form stays the surface is taken to be clean, though a few molecules may still break there, and where only another form does, whose layer wasn't calculated, the precursor has no rate. A layer is full by our own cut-off on what a further molecule gains, and a missing molecule's site is as it was before the inhibitor came. Further bonds, cross-links and reactions of a molecule's leftover ligands are left out, and only a few sorts of loss were searched. A form that has given off a by-product is assumed not to return, though on a hydroxylated oxide it might, by taking a neighbouring OH's proton.", "the_inhibitor's_fate": {"Ru(0001)": {"note": "These leave out a possible way of decomposing, which wasn't searched.", "rev-vdW-DF2": ["stays", "stays", "thins or decomposes"], "optB88-vdW": ["stays", "stays", "thins or decomposes"]}, "SiO₂": {"r²SCAN+rVV10": ["stays", "stays", "stays"], "rev-vdW-DF2": ["stays", "stays", "stays"], "optB88-vdW": ["stays", "stays", "stays"], "HSE06-D3(BJ)": ["stays", "stays", "stays"], "ωB97M-V": ["stays", "stays", "stays"]}}, "log10_of_the_precursor's_uptake_on_Ru(0001)_over_that_on_SiO₂": {"without the inhibitor": {"r²SCAN+rVV10": ["12.3 to 17.2", 14.6, 12.2], "rev-vdW-DF2": ["13.1 to 17.4", 14.6, 12.2], "optB88-vdW": ["8.4 to 13.1", 11.6, 9.7], "spread": [4.7, 3.0, 2.5]}}, "at_250_C": {"the inhibitor": "By r²SCAN+rVV10, on Ru(0001) the inhibitor stays, and on SiO₂ it stays. On Ru(0001) the layer may decompose far sooner than calculated, by a scission that wasn't searched. On Ru(0001) no rate is given for the layer's loss by H₂. The film's own surface is like Ru(0001), so in this model further doses of the inhibitor would fare on the film as they do there.", "without the inhibitor": "By r²SCAN+rVV10, on Ru(0001) the precursor binds by 2.7 eV and stays, and is assumed to be taken up at every collision, which is an upper limit, as any barrier on its way in is left out. On Ru(0001) its bound state already has a bond far longer than in the gas, and so is partly reacted. On SiO₂ the precursor is taken up by reacting (O–H* + RuCp₂ → O–Ru(C₅H₅)* + CpH), at under 10^-10 s⁻¹. Its calculated uptake is at least tenfold faster on Ru(0001) by all 3 methods."}}}